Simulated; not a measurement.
{"formula": "WMo2Te2Se2S2", "space_group": "P3m1", "property": "electric field gradients and quadrupole couplings", "method": {"name": "r²SCAN+rVV10", "program": "dft", "known_error": "In our tests on 74 crystals, 83 quadrupole couplings of various elements lay typically 10% from the measured ones, and within 25% four times in five, though small ones can be far off."}, "notes": ["The gradients are for atoms at rest. Vzz is the tensor's principal value of largest size. A coupling is the size of eQVzz/h, for the isotope's tabulated quadrupole moment Q (Stone, IAEA, INDC(NDS)-0833, 2021). A site's number counts its element's sites in the structure's order.", "Spin–orbit coupling is left out, which can move the gradients at and beside W and Te. In our tests it moved some heavy elements' by next to nothing, and Bi's in Bi₂Se₃ by over half.", "We haven't compared a gradient at W with measurement, so the known error doesn't cover it."], "caution": "The crystal's structure or ground state is in some doubt; see the notes after the results.", "values": {"sites": {"W": {"Vzz_1e21_V_per_m2": -20.2, "asymmetry": 0.0}, "Mo1": {"Vzz_1e21_V_per_m2": -7.33, "asymmetry": 0.0, "isotope": "95Mo", "quadrupole_coupling_size_MHz": 3.9, "highest_NQR_line_MHz": 1.17}, "Mo2": {"Vzz_1e21_V_per_m2": -2.12, "asymmetry": 0.0, "isotope": "95Mo", "quadrupole_coupling_size_MHz": 1.13, "highest_NQR_line_MHz": 0.338}, "Te1": {"Vzz_1e21_V_per_m2": -19.7, "asymmetry": 0.0}, "Te2": {"Vzz_1e21_V_per_m2": -19.5, "asymmetry": 0.0}, "Se1": {"Vzz_1e21_V_per_m2": -10.8, "asymmetry": 0.0}, "Se2": {"Vzz_1e21_V_per_m2": -11.0, "asymmetry": 0.0}, "S1": {"Vzz_1e21_V_per_m2": -6.06, "asymmetry": 0.0, "Vzz_axis": "along c", "isotope": "33S", "quadrupole_coupling_size_MHz": 10.2, "highest_NQR_line_MHz": 5.08}, "S2": {"Vzz_1e21_V_per_m2": -5.91, "asymmetry": 0.0, "Vzz_axis": "along c", "isotope": "33S", "quadrupole_coupling_size_MHz": 9.92, "highest_NQR_line_MHz": 4.96}}}, "structure": {"cell": {"a": 3.324, "c": 20.596}, "sites": [["W", "1a", 0, 0, 0], ["Mo", "1b", "1/3", "2/3", 0.3074], ["Mo", "1b", "1/3", "2/3", 0.6738], ["Te", "1a", 0, 0, 0.5825], ["Te", "1a", 0, 0, 0.7652], ["Se", "1a", 0, 0, 0.2272], ["Se", "1a", 0, 0, 0.3876], ["S", "1b", "1/3", "2/3", 0.0735], ["S", "1b", "1/3", "2/3", 0.9265]], "relaxed_in": "r²SCAN+rVV10", "starting_structure": "a calculated one from the Alexandria database"}, "ground_state": {"method": "r²SCAN+rVV10", "program": "dft", "energy_above_hull_meV_per_atom": 70, "magnetic_order": "none"}, "notes_on_the_results": {"notes": ["By Löwdin's projections, S1's p orbital along the axis of Vzz holds 1.56 electrons, and the two across it 1.41 each on average; S2's p orbital along the axis of Vzz holds 1.57 electrons, and the two across it 1.41 each on average. These counts move charge from anions to cations, so they compare only between sites with like neighbours, and to about 0.03 electron. In our tests an imbalance of under 0.2 electron followed the gradient poorly.", "At W, Mo1, Mo2, Te1, Te2, Se1 and Se2, a coarser mesh of k-points may change the gradient by up to a quarter, or by 0.04 × 10²¹ V/m² where it is small.", "The remaining notes are on the crystal's structure and ground state.", "The ground state's bands, in r²SCAN+rVV10, touch or overlap only slightly, and that functional can close a real gap."]}, "run_times": {"this_property": ["r²SCAN+rVV10 single point with electric field gradients, 2 runs (9 atoms): 25 s (1,444 k-points) and 34 s (2,352 k-points) on 16 vCPUs (AMD EPYC).", "r²SCAN+rVV10 single point (9 atoms, 450 k-points): 41 s on 4 vCPUs (AMD EPYC).", "Together these used 18 vCPU-minutes."]}}